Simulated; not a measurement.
{"formula": "ZrTi5Mn4", "space_group": "P4/mmm", "property": "magnetic ground state among collinear orders", "method": {"name": "r²SCAN", "program": "dft", "known_error": "On metals of V to Ni other than oxides and halides in our tests, it told rightly whether a magnet has a net moment or is an antiferromagnet in 82 of 96, made strong magnets' net moments 14% too large on average, and gave moments to 13 of 22 that have no magnetic order. Its competing phases and elements may have used any of our builds. Put on one zero, their energies agreed within 0.13 meV per atom in nine of ten, but about one magnetic run in fifty ended in another state."}, "notes": ["The moments are spins alone, and a site's is that within a sphere whose radius is about 0.4 of its atom's shortest bond.", "A label such as Ti1 counts that element's sites, in the structure's order.", "Moments that are too large can reverse the polarisation's sign, as they do in iron.", "In our tests r²SCAN made most magnetic metals' net moments too large, a few by over half. A weak moment can be several times too large, and even a large one may not be real."], "caution": "Some of these results are doubtful; see the notes after them.", "values": {"magnetic_order": "ferrimagnetic", "kind_of_order_is_decided_in_this_method": false, "net_moment_μB_per_formula_unit": 2.46, "magnetisation_T": 0.19, "site_moments_μB": {"Zr": 0.04, "Ti1": -0.89, "Ti2": -0.39, "Ti3": -0.68, "Mn1": 1.04, "Mn2": 2.31}, "spin_polarisation_at_fermi_level_percent": -45, "list_of_orders": [{"order": "the ground state's order (spins opposed in all of the Mn2–Ti1 pairs at 2.62 Å, none of the Mn2–Mn2 pairs at 3.02 Å and none of the Mn1–Mn1 pairs at 7.25 Å)", "energy_meV_per_magnetic_atom": 0}, {"order": "spins opposed in all of the Mn2–Ti1 pairs at 2.62 Å, none of the Mn2–Mn2 pairs at 3.02 Å and all of the Mn1–Mn1 pairs at 7.25 Å", "energy_meV_per_magnetic_atom": 0.7}, {"order": "spins opposed in 1/5 of the Mn2–Mn2 pairs at 3.02 Å and all of the Mn1–Mn1 pairs at 7.25 Å (no moment on Ti)", "energy_meV_per_magnetic_atom": 46}]}, "structure": {"cell": {"a": 3.021, "c": 16.373}, "sites": [["Zr", "1a", 0, 0, 0], ["Ti", "1d", 0.5, 0.5, 0.5], ["Ti", "2h", 0.5, 0.5, 0.1369], ["Ti", "2h", 0.5, 0.5, 0.3115], ["Mn", "2g", 0, 0, 0.2215], ["Mn", "2g", 0, 0, 0.4078]], "relaxed_in": "r²SCAN", "starting_structure": "a calculated one from the Alexandria database"}, "ground_state": {"method": "r²SCAN", "program": "dft", "energy_above_hull_meV_per_atom": 30}, "notes_on_the_results": {"notes": ["By their coarse meshes of k-points, the list's energies can be several meV off.", "The polarisation is averaged over about 0.1 eV, and is negative since it favours the minority spin.", "The magnetic order is undecided, since the lowest states are too close to rank with confidence. One of them has opposed spins and no net moment, and the values are for another.", "This is the lowest state found from 38 collinear starts. The list's distances and energies, per Mn, are from rougher runs with fewer k-points, on the structure relaxed from parallel spins. Some spins of a parallel start turned over by themselves, so there is no relaxed parallel state to compare with. The list leaves out further states, from +90 up."]}}